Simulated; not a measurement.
{"formula": "CsRuSe2", "space_group": "C2/c", "property": "magnetic ground state among collinear orders", "method": {"name": "r²SCAN+rVV10", "program": "dft", "known_error": "On insulators without a U in our tests, it told rightly whether a magnet has a net moment or is an antiferromagnet in 124 of 135, missed measured ordered moments by 0.4 μB on average, and gave an order to 9 of 22 that really have none. Its competing phases and elements may have used any of our builds. Put on one zero, their energies agreed within 0.13 meV per atom in nine of ten, but about one magnetic run in fifty ended in another state."}, "notes": ["The moments are spins alone, and a site's is that within a sphere whose radius is about 0.4 of its atom's shortest bond."], "caution": "Some of these results are doubtful; see the notes after them.", "values": {"magnetic_order": "antiferromagnetic", "kind_of_order_is_decided_in_this_method": true, "net_moment_μB_per_formula_unit": 0.0, "site_moments_μB": {"Ru": [1.08, -1.08]}, "list_of_orders": [{"order": "the ground state's order (spins opposed in all of the Ru–Ru pairs at 2.81 Å, all at 7.21 Å and none at 7.23 Å)", "energy_meV_per_magnetic_atom": -47}, {"order": "spins opposed in all of the Ru–Ru pairs at 2.81 Å, half at 7.21 Å and all at 7.23 Å", "energy_meV_per_magnetic_atom": -43}, {"order": "spins opposed in all of the Ru–Ru pairs at 2.81 Å, 1/4 at 7.21 Å and half at 7.23 Å", "energy_meV_per_magnetic_atom": -42}, {"order": "parallel spins (0.6 μB on Ru)", "energy_meV_per_magnetic_atom": 0}]}, "structure": {"cell": {"a": 7.798, "b": 12.143, "c": 5.62, "beta": 111.24}, "sites": [["Cs", "4e", 0, 0.1383, 0.25], ["Ru", "4e", 0, 0.4996, 0.25], ["Se", "8f", 0.189, 0.3886, 0.0942]], "relaxed_in": "r²SCAN+rVV10", "starting_structure": "a calculated one, made by putting other elements into a structure from the Materials Project or the Crystallography Open Database and relaxing it with the learned potential PET-OMat"}, "ground_state": {"method": "r²SCAN+rVV10", "program": "dft", "energy_above_hull_meV_per_atom": 96}, "notes_on_the_results": {"notes": ["By their coarse meshes of k-points, the list's energies can be several meV off.", "Spins are opposed in all of the Ru–Ru pairs at 2.81 Å. The spins form alternating (001) layers, 2.6 Å apart.", "This is the lowest state found from 14 collinear starts. The list's distances and energies, per Ru, are from rougher runs with fewer k-points, on the structure relaxed from parallel spins. With the two compared states relaxed and with the full k-points, this state lies 51 meV per Ru below parallel spins. The list leaves out further states, from +2.6 up. In the list, the state at 0 is a metal.", "Calculated moments can open a gap as narrow as this crystal's in one that is really a metal, as r²SCAN's do in TaSe₂, though a real gap may also be wider.", "The ground state leaves out spin–orbit coupling, which is strong on Ru, and can change or remove the moments, and with them the order and any gap."]}}